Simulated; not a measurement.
{"formula": "Ba3Sr4(BO3)3F5", "space_group": "P6_3mc", "property": "band gap", "method": {"name": "HSE06, without phonons or spin–orbit coupling, but for the values that name the coupling", "program": "dft"}, "notes": ["The remaining notes are on the crystal's structure and ground state.", "A crystal with this formula and space group has been made, but this one began from another, predicted structure, and needn't have the same arrangement of atoms."], "structure": {"cell": {"a": 10.731, "c": 7.049}, "sites": [["Ba", "6c", 0.1409, 0.8591, 0], ["Sr", "2b", "1/3", "2/3", 0.2306], ["Sr", "6c", 0.4642, 0.5358, 0.6582], ["B", "6c", 0.1889, 0.8111, 0.4383], ["O", "6c", 0.1657, 0.8343, 0.6241], ["O", "12d", 0.0906, 0.402, 0.3444], ["F", "2a", 0, 0, 0.3994], ["F", "2b", "1/3", "2/3", 0.579], ["F", "6c", 0.4223, 0.5777, 0.9831]], "relaxed_in": "r²SCAN", "starting_structure": "a calculated one from the Materials Project"}, "values": {"band_gap_eV": 6.19, "gap_type": "indirect, but nearly direct", "valence_top_at": "M", "conduction_bottom_at": "Γ", "least_direct_gap_eV": 6.2, "least_direct_gap_at": "Γ", "band_gap_with_spin_orbit_eV": 6.19}, "ground_state": {"method": "r²SCAN", "program": "dft", "energy_above_hull_meV_per_atom": 0, "band_gap_eV": 5.05, "magnetic_order": "none"}, "notes_on_the_results": {"notes": ["Spin–orbit coupling doesn't change the gap in r²SCAN on this structure, and so is taken not to change HSE06's."], "on_the_method": {"known_error": "In our tests on 19 crystals other than halides to which it gave over 6 eV, HSE06 missed the measured gap, mostly an edge of absorption, by 0.65 eV on average, and was usually too narrow."}}, "run_times": {"this_property": ["HSE06 single point with band energies (48 atoms, 12 k-points, bands at 4 k-points): 71 s on 16 vCPUs (AMD EPYC).", "r²SCAN+SOC single point with band energies (48 atoms, 36 k-points, with a search for the band edges over many further k-points): 3.1 min on 16 vCPUs (AMD EPYC).", "Together these used 69 vCPU-minutes.", "Of these, the runs added for a study of the band edges with spin–orbit coupling (methods run: r²SCAN+SOC) used 50 vCPU-minutes.", "A calculation may also rest on runs that weren't added for it."]}}